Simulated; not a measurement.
{"material": "amorphous Zn₀.₆Hf₀.₄O₁.₄ on Si", "family": "amorphous insulators on silicon, germanium and other cubic channels", "design": {"channel": "Si", "host": "Zn", "guest": "Hf", "share": 0.4, "nitrogen": 0}, "what": "one cell of amorphous Zn₀.₆Hf₀.₄O₁.₄", "formula": "Hf20Zn30O70", "method": "Quenched from the melt with the learned potential PET-MAD, which also gave the vibrations, and relaxed with its cell in r²SCAN (our DFT code). The gap with vibrations is from one snapshot, so its difference from the gap at rest is noisy. A gap is at Γ. It passes over one filled level for every 20 anions, and up to as many empty ones that are spread over fewer than ten atoms. The optical permittivity is from r²SCAN in VASP.", "check_against_measurements": {"summary": "This method failed its check, against internal photoemission from one group on 12 channels and photoemission from seven groups on silicon. Between channels, a change in the insulator's conduction edge over the channel's valence edge was 0.68 eV off (root mean square), where 0.5 was allowed and predicting no change gives 0.70. A change of insulator was 0.69 eV off for electrons, against 0.64, and 0.87 for holes, against 0.92. Without silica, both were about twice as far off as predicting no change. Against internal photoemission, the conduction edges of insulators other than silica lay 0.5 eV too low on silicon, on average, and 0.5 eV too high on germanium. Barriers for holes were 0.7 eV too high on average, and Al₂O₃'s and HfO₂'s on silicon 0.9 to 2.3 eV too high. Nine of the alloy channels weren't compared, SiGe among them. The channel's gap, which the barrier for electrons subtracts, is unchecked, as are the density, the permittivity and the bonds.", "properties": {}}, "caveats": ["By our own rule, a cell is partly crystallised if its cations' strongest Bragg peak is over half a perfect crystal's. Glassy ones have 0.15 to 0.4 of it, and some lie between.", "The hybrid's gaps of these glasses can miss those of real films by about 2 eV either way. Silica's is 9.9 eV against a measured 8.9 (Afanas'ev and Stesmans, 2000)."], "quench_ps": 14.4, "partly_crystallised": false, "density_g_cm3": 7.467, "optical_permittivity_zz": 4.082, "gap_ev": {"r2scan": 3.068, "hse06": 4.273, "dielectric_dependent_pbe0": 4.96, "dielectric_dependent_pbe0_with_vibrations": 4.906}, "cations": {"Hf": {"anions_around": 6.3, "median_bond_angstrom": 2.116}, "Zn": {"anions_around": 4.3, "median_bond_angstrom": 1.997}}, "largest_force_left_ev_angstrom": 0.048, "structure_from_learned_potential": {"lattice_angstrom": [[11.444, 0.0, 0.0], [0.0, 11.444, 0.0], [0.0, 0.0, 11.444]], "sites_fractional": [["O", 0.005, 0.2905, 0.1695], ["O", 0.3032, 0.0251, 0.0492], ["O", 0.0165, 0.4716, 0.0208], ["O", 0.7733, 0.9732, 0.8245], ["O", 0.5004, 0.8657, 0.8291], ["O", 0.5315, 0.6347, 0.3429], ["O", 0.9786, 0.8073, 0.4108], ["Zn", 0.6438, 0.8976, 0.915], ["Zn", 0.0683, 0.7008, 0.0688], ["Zn", 0.4995, 0.4724, 0.9744], ["O", 0.6048, 0.1756, 0.4914], ["O", 0.7381, 0.2118, 0.7261], ["O", 0.1202, 0.0282, 0.5044], ["O", 0.8518, 0.5343, 0.7623], ["Zn", 0.7534, 0.3603, 0.978], ["O", 0.2644, 0.9667, 0.7718], ["Zn", 0.8667, 0.6409, 0.6182], ["Hf", 0.3891, 0.5911, 0.4616], ["Zn", 0.6064, 0.7333, 0.6049], ["Zn", 0.2405, 0.0561, 0.627], ["O", 0.9182, 0.6749, 0.9514], ["Zn", 0.9411, 0.6499, 0.3577], ["Zn", 0.2371, 0.3305, 0.5201], ["Hf", 0.8428, 0.135, 0.8666], ["Zn", 0.8327, 0.3695, 0.7155], ["Zn", 0.7622, 0.2103, 0.5512], ["Hf", 0.5671, 0.2139, 0.7977], ["O", 0.1604, 0.2292, 0.916], ["O", 0.9147, 0.1105, 0.0339], ["Hf", 0.9391, 0.4019, 0.4525], ["Hf", 0.453, 0.6498, 0.183], ["Hf", 0.0858, 0.251, 0.7554], ["O", 0.9731, 0.2831, 0.5994], ["O", 0.2469, 0.9043, 0.3122], ["Zn", 0.7057, 0.5868, 0.8389], ["Zn", 0.6693, 0.4377, 0.2076], ["Hf", 0.7892, 0.7113, 0.089], ["O", 0.981, 0.1125, 0.7683], ["O", 0.4393, 0.1675, 0.9233], ["O", 0.7116, 0.7363, 0.9199], ["Zn", 0.5657, 0.1432, 0.0581], ["O", 0.0626, 0.4864, 0.2903], ["Hf", 0.612, 0.9172, 0.2105], ["O", 0.6436, 0.8964, 0.5854], ["O", 0.7831, 0.3886, 0.549], ["Hf", 0.0153, 0.5524, 0.8579], ["O", 0.5141, 0.0727, 0.7185], ["O", 0.0981, 0.2925, 0.4188], ["O", 0.2175, 0.2207, 0.6496], ["Zn", 0.2857, 0.1955, 0.0268], ["Hf", 0.5362, 0.0211, 0.5466], ["O", 0.6336, 0.4286, 0.8761], ["Hf", 0.138, 0.8595, 0.4437], ["Hf", 0.4348, 0.7036, 0.8584], ["O", 0.3106, 0.8243, 0.9458], ["O", 0.4824, 0.6455, 0.0111], ["O", 0.495, 0.3202, 0.6871], ["O", 0.6819, 0.1959, 0.9456], ["Zn", 0.0396, 0.2991, 0.0034], ["O", 0.3961, 0.5101, 0.842], ["O", 0.0988, 0.8612, 0.117], ["Hf", 0.1657, 0.7956, 0.806], ["Zn", 0.9892, 0.9588, 0.045], ["O", 0.5122, 0.4975, 0.5405], ["O", 0.8707, 0.2502, 0.3732], ["O", 0.3095, 0.7005, 0.7362], ["O", 0.2727, 0.6878, 0.1626], ["Zn", 0.7971, 0.9429, 0.6407], ["Hf", 0.873, 0.8194, 0.8583], ["O", 0.0319, 0.8875, 0.8769], ["O", 0.9809, 0.5654, 0.5129], ["O", 0.7241, 0.6457, 0.5121], ["O", 0.8326, 0.4948, 0.3318], ["O", 0.2627, 0.4988, 0.572], ["Zn", 0.8683, 0.9356, 0.376], ["O", 0.851, 0.0523, 0.5243], ["O", 0.6316, 0.7368, 0.1615], ["Hf", 0.9981, 0.1425, 0.4647], ["O", 0.4419, 0.8347, 0.2059], ["Zn", 0.1448, 0.3273, 0.2587], ["O", 0.7662, 0.5302, 0.0866], ["O", 0.7166, 0.0792, 0.2254], ["Zn", 0.4011, 0.8754, 0.379], ["O", 0.2769, 0.3027, 0.161], ["O", 0.504, 0.2079, 0.1952], ["O", 0.167, 0.8249, 0.6124], ["Zn", 0.2656, 0.4924, 0.7454], ["O", 0.7546, 0.8456, 0.2999], ["Zn", 0.6749, 0.7176, 0.3682], ["O", 0.3675, 0.977, 0.5402], ["O", 0.7877, 0.3221, 0.1449], ["Hf", 0.9202, 0.4634, 0.1682], ["O", 0.1462, 0.6579, 0.9247], ["Zn", 0.19, 0.5965, 0.2801], ["O", 0.3671, 0.2988, 0.4179], ["O", 0.5417, 0.9733, 0.3653], ["O", 0.5688, 0.6455, 0.7436], ["O", 0.1118, 0.4295, 0.772], ["O", 0.4421, 0.7534, 0.5123], ["O", 0.0563, 0.6697, 0.7271], ["O", 0.9399, 0.6552, 0.1824], ["Zn", 0.6727, 0.4863, 0.4592], ["Hf", 0.4186, 0.3475, 0.2561], ["Zn", 0.5165, 0.4832, 0.7153], ["Hf", 0.2702, 0.8713, 0.1345], ["O", 0.2144, 0.6864, 0.429], ["Hf", 0.8701, 0.168, 0.2028], ["O", 0.5968, 0.369, 0.3461], ["O", 0.8457, 0.7905, 0.6902], ["Zn", 0.3406, 0.8282, 0.6257], ["O", 0.9022, 0.3121, 0.876], ["O", 0.3485, 0.5195, 0.3029], ["Zn", 0.132, 0.626, 0.5768], ["Zn", 0.5015, 0.3184, 0.5174], ["Hf", 0.387, 0.9884, 0.8911], ["O", 0.5058, 0.464, 0.1419], ["O", 0.5683, 0.973, 0.0445], ["Zn", 0.621, 0.1879, 0.3194], ["O", 0.9697, 0.0581, 0.3062], ["O", 0.8384, 0.8745, 0.0422]]}, "structure_after_r2scan": {"lattice_angstrom": [[11.46, -0.231, 0.153], [-0.231, 11.338, -0.179], [0.153, -0.179, 11.393]], "sites_fractional": [["O", 0.0053, 0.2946, 0.1716], ["O", 0.3044, 0.0282, 0.0374], ["O", 0.0232, 0.4799, 0.0317], ["O", 0.7835, 0.9641, 0.8227], ["O", 0.5072, 0.8506, 0.8208], ["O", 0.5178, 0.6757, 0.347], ["O", 0.978, 0.8103, 0.415], ["Zn", 0.6494, 0.88, 0.9116], ["Zn", 0.0715, 0.6901, 0.0821], ["Zn", 0.4848, 0.4651, 0.971], ["O", 0.6087, 0.1665, 0.4866], ["O", 0.7483, 0.2043, 0.7234], ["O", 0.122, 0.026, 0.5112], ["O", 0.8442, 0.5265, 0.7759], ["Zn", 0.7575, 0.3564, 0.9822], ["O", 0.279, 0.9587, 0.7609], ["Zn", 0.8696, 0.6341, 0.6332], ["Hf", 0.401, 0.6045, 0.4678], ["Zn", 0.6292, 0.7375, 0.6391], ["Zn", 0.2477, 0.0619, 0.6278], ["O", 0.92, 0.6781, 0.975], ["Zn", 0.8952, 0.6576, 0.383], ["Zn", 0.2414, 0.334, 0.5152], ["Hf", 0.8492, 0.1287, 0.8671], ["Zn", 0.8385, 0.3632, 0.7148], ["Zn", 0.767, 0.2095, 0.5417], ["Hf", 0.5801, 0.22, 0.7969], ["O", 0.1656, 0.2445, 0.911], ["O", 0.9203, 0.113, 0.0326], ["Hf", 0.9529, 0.4028, 0.4551], ["Hf", 0.4443, 0.6565, 0.1829], ["Hf", 0.0893, 0.2602, 0.7533], ["O", 0.9785, 0.284, 0.5985], ["O", 0.2304, 0.9227, 0.3008], ["Zn", 0.6954, 0.5702, 0.8545], ["Zn", 0.6642, 0.4354, 0.1996], ["Hf", 0.7907, 0.7165, 0.1067], ["O", 0.988, 0.1164, 0.7634], ["O", 0.4464, 0.1698, 0.918], ["O", 0.7179, 0.7251, 0.9273], ["Zn", 0.5671, 0.1436, 0.0542], ["O", 0.0652, 0.4824, 0.3007], ["Hf", 0.6097, 0.9136, 0.1934], ["O", 0.6563, 0.8885, 0.5529], ["O", 0.7897, 0.3905, 0.5521], ["Hf", 0.0037, 0.5512, 0.871], ["O", 0.5239, 0.0633, 0.7193], ["O", 0.1044, 0.2889, 0.416], ["O", 0.2237, 0.227, 0.6485], ["Zn", 0.2871, 0.197, 0.014], ["Hf", 0.5419, 0.0124, 0.5458], ["O", 0.626, 0.4066, 0.8872], ["Hf", 0.1389, 0.859, 0.4434], ["Hf", 0.4227, 0.6924, 0.8531], ["O", 0.3116, 0.8251, 0.9395], ["O", 0.457, 0.6375, 0.0072], ["O", 0.5162, 0.3126, 0.6753], ["O", 0.6901, 0.1881, 0.944], ["Zn", 0.0413, 0.3021, 0.0057], ["O", 0.3902, 0.4955, 0.8327], ["O", 0.0946, 0.8599, 0.1126], ["Hf", 0.1565, 0.7997, 0.8116], ["Zn", 0.9875, 0.9589, 0.047], ["O", 0.5171, 0.497, 0.5287], ["O", 0.873, 0.2435, 0.3805], ["O", 0.2887, 0.6866, 0.7406], ["O", 0.261, 0.6889, 0.1606], ["Zn", 0.8024, 0.9389, 0.6408], ["Hf", 0.8777, 0.8032, 0.8576], ["O", 0.0298, 0.9001, 0.8818], ["O", 0.9884, 0.5673, 0.5287], ["O", 0.7439, 0.6511, 0.4921], ["O", 0.8393, 0.484, 0.3433], ["O", 0.2625, 0.504, 0.5638], ["Zn", 0.8723, 0.9295, 0.3606], ["O", 0.856, 0.0465, 0.5235], ["O", 0.6171, 0.7375, 0.1457], ["Hf", 0.0028, 0.1378, 0.4643], ["O", 0.4319, 0.8455, 0.1922], ["Zn", 0.1474, 0.3291, 0.2548], ["O", 0.7676, 0.5285, 0.0933], ["O", 0.7147, 0.0774, 0.216], ["Zn", 0.3832, 0.9419, 0.3497], ["O", 0.2794, 0.302, 0.1554], ["O", 0.5005, 0.2033, 0.1938], ["O", 0.1583, 0.8094, 0.6158], ["Zn", 0.2563, 0.5047, 0.7411], ["O", 0.7542, 0.8375, 0.2829], ["Zn", 0.6531, 0.7632, 0.4064], ["O", 0.3684, 0.977, 0.5286], ["O", 0.7899, 0.3198, 0.1495], ["Hf", 0.9194, 0.4671, 0.1788], ["O", 0.1431, 0.6585, 0.9217], ["Zn", 0.1931, 0.5952, 0.2877], ["O", 0.3697, 0.2912, 0.4135], ["O", 0.5457, 0.97, 0.3564], ["O", 0.5718, 0.6293, 0.7557], ["O", 0.1003, 0.4435, 0.7634], ["O", 0.4594, 0.7407, 0.5678], ["O", 0.0062, 0.7001, 0.7592], ["O", 0.9331, 0.6563, 0.2033], ["Zn", 0.6861, 0.4853, 0.4572], ["Hf", 0.4171, 0.3477, 0.2532], ["Zn", 0.5075, 0.4774, 0.7012], ["Hf", 0.265, 0.8742, 0.1216], ["O", 0.2343, 0.7022, 0.4254], ["Hf", 0.8715, 0.1681, 0.2045], ["O", 0.5992, 0.3673, 0.3422], ["O", 0.8019, 0.7768, 0.695], ["Zn", 0.3349, 0.8296, 0.6289], ["O", 0.9083, 0.3156, 0.8816], ["O", 0.3526, 0.5224, 0.3025], ["Zn", 0.1422, 0.6308, 0.5665], ["Zn", 0.5084, 0.3149, 0.5057], ["Hf", 0.4036, 0.9849, 0.8836], ["O", 0.5068, 0.4667, 0.1404], ["O", 0.5617, 0.9706, 0.0296], ["Zn", 0.6182, 0.185, 0.3132], ["O", 0.9734, 0.0577, 0.2994], ["O", 0.8304, 0.8782, 0.045]]}, "run_times": ["r²SCAN and HSE06 on the channel's crystal in our DFT code (8 atoms): 26 s on 16 vCPUs (Intel Xeon).", "melt, quench and vibrations of the glass with PET-MAD, 6 runs (120 atoms): 1,424 to 3,411 s each on 4 vCPUs (AMD EPYC, Intel Xeon).", "r²SCAN relaxation of the glass in our DFT code, 6 runs (120 atoms): 256 to 557 s each on 16 vCPUs (AMD EPYC, Intel Xeon).", "levels of the glass in our DFT code, once with HSE06 and twice with dielectric-dependent PBE0, 6 runs (120 atoms): 662 to 1,218 s each on 16 vCPUs (AMD EPYC, Intel Xeon).", "melt and quench of the insulator on the channel with PET-MAD, 10 runs (236 atoms): 957 to 4,387 s each on 16 vCPUs (AMD EPYC, Intel Xeon).", "r²SCAN relaxation of the stack in our DFT code, 10 runs (236 atoms): 171 to 645 s each on 16 vCPUs (AMD EPYC, Intel Xeon)."]}